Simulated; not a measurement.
{"formula": "C16H21AlClN", "space_group": "P-1", "property": "electric field gradients and quadrupole couplings", "method": {"name": "r²SCAN+rVV10", "program": "dft", "known_error": "In our tests on 74 crystals, 83 quadrupole couplings of various elements lay typically 10% from the measured ones, and within 25% four times in five, though small ones can be far off."}, "notes": ["The gradients are for atoms at rest. Vzz is the tensor's principal value of largest size. A coupling is the size of eQVzz/h, for the isotope's tabulated quadrupole moment Q (Stone, IAEA, INDC(NDS)-0833, 2021). A site's number counts its element's sites in the structure's order.", "Our tests had no ²H, and no ¹⁴N in a molecule. Where water or a CH₃, NH₃ or NH₄ group turns, a measured coupling is an average, and can be far smaller.", "The remaining notes are on the crystal's structure and ground state.", "In a crystal of molecules, the gap in r²SCAN+rVV10 was typically 35 to 45% narrower than by G₀W₀ in our tests."], "values": {"sites": {"N": {"Vzz_1e21_V_per_m2": -6.66, "asymmetry": 0.32, "isotope": "14N", "quadrupole_coupling_size_MHz": 3.29, "highest_NQR_line_MHz": 2.73}, "H1": {"Vzz_1e21_V_per_m2": 2.63, "asymmetry": 0.05, "isotope": "2H", "quadrupole_coupling_size_MHz": 0.182, "highest_NQR_line_MHz": 0.139}, "H2": {"Vzz_1e21_V_per_m2": 2.88, "asymmetry": 0.07, "isotope": "2H", "quadrupole_coupling_size_MHz": 0.199, "highest_NQR_line_MHz": 0.152}, "H3": {"Vzz_1e21_V_per_m2": 2.69, "asymmetry": 0.06, "isotope": "2H", "quadrupole_coupling_size_MHz": 0.186, "highest_NQR_line_MHz": 0.142}, "H4": {"Vzz_1e21_V_per_m2": 2.7, "asymmetry": 0.07, "isotope": "2H", "quadrupole_coupling_size_MHz": 0.186, "highest_NQR_line_MHz": 0.143}, "H5": {"Vzz_1e21_V_per_m2": 2.78, "asymmetry": 0.08, "isotope": "2H", "quadrupole_coupling_size_MHz": 0.192, "highest_NQR_line_MHz": 0.148}, "H6": {"Vzz_1e21_V_per_m2": 2.86, "asymmetry": 0.07, "isotope": "2H", "quadrupole_coupling_size_MHz": 0.198, "highest_NQR_line_MHz": 0.152}, "H7": {"Vzz_1e21_V_per_m2": 2.84, "asymmetry": 0.07, "isotope": "2H", "quadrupole_coupling_size_MHz": 0.196, "highest_NQR_line_MHz": 0.151}, "H8": {"Vzz_1e21_V_per_m2": 2.92, "asymmetry": 0.05, "isotope": "2H", "quadrupole_coupling_size_MHz": 0.202, "highest_NQR_line_MHz": 0.154}, "H9": {"Vzz_1e21_V_per_m2": 2.7, "asymmetry": 0.06, "isotope": "2H", "quadrupole_coupling_size_MHz": 0.186, "highest_NQR_line_MHz": 0.142}, "H10": {"Vzz_1e21_V_per_m2": 2.87, "asymmetry": 0.08, "isotope": "2H", "quadrupole_coupling_size_MHz": 0.198, "highest_NQR_line_MHz": 0.152}, "H11": {"Vzz_1e21_V_per_m2": 2.9, "asymmetry": 0.05, "isotope": "2H", "quadrupole_coupling_size_MHz": 0.2, "highest_NQR_line_MHz": 0.153}, "H12": {"Vzz_1e21_V_per_m2": 2.86, "asymmetry": 0.06, "isotope": "2H", "quadrupole_coupling_size_MHz": 0.197, "highest_NQR_line_MHz": 0.151}, "H13": {"Vzz_1e21_V_per_m2": 3.11, "asymmetry": 0.1, "isotope": "2H", "quadrupole_coupling_size_MHz": 0.215, "highest_NQR_line_MHz": 0.166}, "H14": {"Vzz_1e21_V_per_m2": 2.89, "asymmetry": 0.07, "isotope": "2H", "quadrupole_coupling_size_MHz": 0.2, "highest_NQR_line_MHz": 0.153}, "H15": {"Vzz_1e21_V_per_m2": 2.88, "asymmetry": 0.06, "isotope": "2H", "quadrupole_coupling_size_MHz": 0.199, "highest_NQR_line_MHz": 0.152}, "H16": {"Vzz_1e21_V_per_m2": 2.86, "asymmetry": 0.06, "isotope": "2H", "quadrupole_coupling_size_MHz": 0.197, "highest_NQR_line_MHz": 0.151}, "H17": {"Vzz_1e21_V_per_m2": 2.88, "asymmetry": 0.06, "isotope": "2H", "quadrupole_coupling_size_MHz": 0.199, "highest_NQR_line_MHz": 0.152}, "H18": {"Vzz_1e21_V_per_m2": 2.87, "asymmetry": 0.06, "isotope": "2H", "quadrupole_coupling_size_MHz": 0.198, "highest_NQR_line_MHz": 0.151}, "H19": {"Vzz_1e21_V_per_m2": 2.91, "asymmetry": 0.05, "isotope": "2H", "quadrupole_coupling_size_MHz": 0.201, "highest_NQR_line_MHz": 0.153}, "H20": {"Vzz_1e21_V_per_m2": 2.91, "asymmetry": 0.05, "isotope": "2H", "quadrupole_coupling_size_MHz": 0.201, "highest_NQR_line_MHz": 0.153}, "H21": {"Vzz_1e21_V_per_m2": 2.91, "asymmetry": 0.05, "isotope": "2H", "quadrupole_coupling_size_MHz": 0.201, "highest_NQR_line_MHz": 0.153}, "Al": {"Vzz_1e21_V_per_m2": -7.13, "asymmetry": 0.47, "isotope": "27Al", "quadrupole_coupling_size_MHz": 25.3, "highest_NQR_line_MHz": 7.29}, "C1": {"Vzz_1e21_V_per_m2": 2.57, "asymmetry": 0.49}, "C2": {"Vzz_1e21_V_per_m2": 2.77, "asymmetry": 0.12}, "C3": {"Vzz_1e21_V_per_m2": 3.0, "asymmetry": 0.14}, "C4": {"Vzz_1e21_V_per_m2": 3.2, "asymmetry": 0.34}, "C5": {"Vzz_1e21_V_per_m2": 3.21, "asymmetry": 0.35}, "C6": {"Vzz_1e21_V_per_m2": 2.96, "asymmetry": 0.14}, "C7": {"Vzz_1e21_V_per_m2": 2.47, "asymmetry": 0.52}, "C8": {"Vzz_1e21_V_per_m2": 2.81, "asymmetry": 0.2}, "C9": {"Vzz_1e21_V_per_m2": 3.04, "asymmetry": 0.12}, "C10": {"Vzz_1e21_V_per_m2": 2.75, "asymmetry": 0.22}, "C11": {"Vzz_1e21_V_per_m2": 3.03, "asymmetry": 0.1}, "C12": {"Vzz_1e21_V_per_m2": 3.16, "asymmetry": 0.06}, "C13": {"Vzz_1e21_V_per_m2": -2.02, "asymmetry": 0.08}, "C14": {"Vzz_1e21_V_per_m2": 3.04, "asymmetry": 0.12}, "C15": {"Vzz_1e21_V_per_m2": 3.09, "asymmetry": 0.07}, "C16": {"Vzz_1e21_V_per_m2": -1.81, "asymmetry": 0.17}, "Cl": {"Vzz_1e21_V_per_m2": 9.02, "asymmetry": 0.18, "Vzz_axis": "towards a neighbouring Al", "isotope": "35Cl", "quadrupole_coupling_size_MHz": 17.8, "highest_NQR_line_MHz": 8.96}}}, "structure": {"cell": {"a": 9.607, "b": 9.367, "c": 9.821, "alpha": 92.72, "beta": 113.38, "gamma": 108.58}, "sites": [["N", "2i", 0.2238, 0.2819, 0.3772], ["H", "2i", 0.0108, 0.1877, 0.1701], ["H", "2i", 0.051, 0.3839, 0.9447], ["H", "2i", 0.0352, 0.0649, 0.3008], ["H", "2i", 0.093, 0.2826, 0.505], ["H", "2i", 0.1668, 0.5454, 0.2394], ["H", "2i", 0.1217, 0.8653, 0.2514], ["H", "2i", 0.1734, 0.7307, 0.6095], ["H", "2i", 0.17, -0.0399, 0.5182], ["H", "2i", 0.2401, 0.4613, 0.5238], ["H", "2i", 0.2437, 0.2741, 0.0765], ["H", "2i", 0.1855, 0.1046, 0.6514], ["H", "2i", 0.2492, 0.752, 0.1221], ["H", "2i", 0.2865, 0.3606, 0.3327], ["H", "2i", 0.3303, 0.4826, 0.9586], ["H", "2i", 0.333, 0.0193, 0.6996], ["H", "2i", 0.3689, 0.1613, 0.9468], ["H", "2i", 0.371, 0.8987, 0.9695], ["H", "2i", 0.3895, 0.6561, 0.7903], ["H", "2i", 0.3433, 0.8021, 0.4359], ["H", "2i", 0.415, 0.7039, 0.5809], ["H", "2i", 0.4987, 0.9062, 0.6153], ["Al", "2i", 0.3895, 0.2197, 0.5397], ["C", "2i", 0.0115, 0.4026, 0.3279], ["C", "2i", 0.0446, 0.5007, 0.2328], ["C", "2i", 0.0781, 0.4588, 0.8705], ["C", "2i", 0.0996, 0.1481, 0.2515], ["C", "2i", 0.1432, 0.3596, 0.4421], ["C", "2i", 0.1458, 0.6538, 0.6823], ["C", "2i", 0.1758, 0.0777, 0.1741], ["C", "2i", 0.1767, 0.9304, 0.1853], ["C", "2i", 0.2345, 0.5141, 0.8785], ["C", "2i", 0.2454, 0.1598, 0.0874], ["C", "2i", 0.2478, 0.8665, 0.1127], ["C", "2i", 0.268, 0.6121, 0.7844], ["C", "2i", 0.2562, 0.061, 0.6079], ["C", "2i", 0.3163, 0.0966, 0.0147], ["C", "2i", 0.318, 0.9497, 0.0277], ["C", "2i", 0.4531, 0.8023, 0.5307], ["Cl", "2i", 0.4777, 0.5665, 0.2834]], "relaxed_in": "r²SCAN+rVV10", "starting_structure": "a measured one from the Crystallography Open Database"}, "ground_state": {"method": "r²SCAN+rVV10", "program": "dft", "energy_above_hull_meV_per_atom": 152, "magnetic_order": "none"}, "notes_on_the_results": {"notes": ["By Löwdin's projections, Cl's p orbital along the axis of Vzz holds 1.74 electrons, and the two across it 1.91 each on average. These counts move charge from anions to cations, so they compare only between sites with like neighbours, and to about 0.03 electron. In our tests an imbalance of under 0.2 electron followed the gradient poorly.", "The remaining notes are on the crystal's structure and ground state.", "Its volume ends 8% smaller than in the measured structure from which it began. The calculation leaves out thermal and zero-point expansion."]}, "run_times": {"this_property": ["r²SCAN+rVV10 single point with electric field gradients (80 atoms, 4×4×4 k-mesh): 30 s on 16 vCPUs (AMD EPYC).", "r²SCAN+rVV10 single point (80 atoms, 4×4×4 k-mesh): 63 s on 16 vCPUs (Intel Xeon).", "Together these used 25 vCPU-minutes."]}}